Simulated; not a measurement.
{"series": "Responses to fields and strains: AlN with 4 X on cation sites and 4 Ge on cation sites, in a cell of 48 formula units, stress-free", "what_changes": "the element X", "about": "These values are gathered from the members' own records, and the series may have further members that aren't given here. A pair of members is compared in the methods that have both. The methods disagree on it if two put it in opposite orders, each by more than any stated margin, and it's otherwise too close to tell if one is within that margin. Signs are counted likewise. A percentage is null where the mean size is within the margin. Agreement between methods doesn't show that they're right.", "quantities": [{"quantity": "the wurtzite phase's static permittivity along c", "methods_and_checks": ["DFT, for one domain at 0 K, from structures that the learned potential PET-MAD proposed. Each functional has its own relaxations. Against measurements, the static permittivity of stress-free cells in r²SCAN+rVV10 had errors of −35 to +15% (9 values) in AlN and its alloys."], "members": [{"member": "Be", "r²SCAN+rVV10": 9.74, "r²SCAN": 9.78, "PBEsol": 10.4, "LDA": 10.11, "HSE06": 9.72}, {"member": "Mg", "r²SCAN+rVV10": 9.37, "r²SCAN": 9.39, "PBEsol": 10.06, "LDA": 9.78, "HSE06": 9.34}, {"member": "Ca", "r²SCAN+rVV10": 9.89, "r²SCAN": 9.92, "PBEsol": 10.61, "LDA": 10.35, "HSE06": 9.81}, {"member": "Sr", "r²SCAN+rVV10": 11.15, "r²SCAN": 11.24, "PBEsol": 11.79, "LDA": 11.5, "HSE06": 11.0}, {"member": "Zn", "r²SCAN+rVV10": 9.6, "r²SCAN": 9.64, "PBEsol": 10.3, "LDA": 10.0, "HSE06": 9.55}], "agreement": {"margin": 0.05, "all methods": {"on_each_member's_sign": {"agree": 5, "disagree": 0}, "on_each_pair's_order": {"agree": 10, "disagree": 0}}, "r²SCAN against r²SCAN+rVV10": {"on_each_member's_sign": {"agree": 5, "disagree": 0}, "on_each_pair's_order": {"agree": 10, "disagree": 0}, "mean_difference": 0.044, "mean_absolute_difference_as_percent_of_the_mean_size": 0.4, "mean_absolute_difference_in_changes_between_members_as_percent_of_their_mean_size": 3.9}, "PBEsol against r²SCAN+rVV10": {"on_each_member's_sign": {"agree": 5, "disagree": 0}, "on_each_pair's_order": {"agree": 10, "disagree": 0}, "mean_difference": 0.682, "mean_absolute_difference_as_percent_of_the_mean_size": 6.9, "mean_absolute_difference_in_changes_between_members_as_percent_of_their_mean_size": 5.2}, "LDA against r²SCAN+rVV10": {"on_each_member's_sign": {"agree": 5, "disagree": 0}, "on_each_pair's_order": {"agree": 10, "disagree": 0}, "mean_difference": 0.398, "mean_absolute_difference_as_percent_of_the_mean_size": 4.0, "mean_absolute_difference_in_changes_between_members_as_percent_of_their_mean_size": 6.8}, "HSE06 against r²SCAN+rVV10": {"on_each_member's_sign": {"agree": 5, "disagree": 0}, "on_each_pair's_order": {"agree": 10, "disagree": 0}, "mean_difference": -0.066, "mean_absolute_difference_as_percent_of_the_mean_size": 0.7, "mean_absolute_difference_in_changes_between_members_as_percent_of_their_mean_size": 8.1}}}, {"quantity": "the wurtzite phase's e33, in C/m²", "methods_and_checks": ["DFT, for one domain at 0 K, from structures that the learned potential PET-MAD proposed. Each functional has its own relaxations. Against measurements, the constants e of stress-free cells in r²SCAN+rVV10 had errors of −13 to +24% (14 values) in AlN and its alloys."], "members": [{"member": "Be", "r²SCAN+rVV10": 1.4, "r²SCAN": 1.34, "PBEsol": 1.49, "LDA": 1.56, "HSE06": 1.42}, {"member": "Mg", "r²SCAN+rVV10": 1.46, "r²SCAN": 1.41, "PBEsol": 1.53, "LDA": 1.6, "HSE06": 1.47}, {"member": "Ca", "r²SCAN+rVV10": 1.44, "r²SCAN": 1.38, "PBEsol": 1.5, "LDA": 1.57, "HSE06": 1.44}, {"member": "Sr", "r²SCAN+rVV10": 1.32, "r²SCAN": 1.28, "PBEsol": 1.39, "LDA": 1.46, "HSE06": 1.32}, {"member": "Zn", "r²SCAN+rVV10": 1.37, "r²SCAN": 1.32, "PBEsol": 1.44, "LDA": 1.51, "HSE06": 1.39}], "agreement": {"margin": 0.015, "all methods": {"on_each_member's_sign": {"agree": 5, "disagree": 0}, "on_each_pair's_order": {"agree": 9, "disagree": 0, "too_close_to_tell": 1}}, "r²SCAN against r²SCAN+rVV10": {"on_each_member's_sign": {"agree": 5, "disagree": 0}, "on_each_pair's_order": {"agree": 10, "disagree": 0}, "mean_difference": -0.052, "mean_absolute_difference_as_percent_of_the_mean_size": 3.7, "mean_absolute_difference_in_changes_between_members_as_percent_of_their_mean_size": 14.3}, "PBEsol against r²SCAN+rVV10": {"on_each_member's_sign": {"agree": 5, "disagree": 0}, "on_each_pair's_order": {"agree": 9, "disagree": 0, "too_close_to_tell": 1}, "mean_difference": 0.072, "mean_absolute_difference_as_percent_of_the_mean_size": 5.2, "mean_absolute_difference_in_changes_between_members_as_percent_of_their_mean_size": 17.1}, "LDA against r²SCAN+rVV10": {"on_each_member's_sign": {"agree": 5, "disagree": 0}, "on_each_pair's_order": {"agree": 9, "disagree": 0, "too_close_to_tell": 1}, "mean_difference": 0.142, "mean_absolute_difference_as_percent_of_the_mean_size": 10.2, "mean_absolute_difference_in_changes_between_members_as_percent_of_their_mean_size": 17.1}, "HSE06 against r²SCAN+rVV10": {"on_each_member's_sign": {"agree": 5, "disagree": 0}, "on_each_pair's_order": {"agree": 10, "disagree": 0}, "mean_difference": 0.01, "mean_absolute_difference_as_percent_of_the_mean_size": 0.7, "mean_absolute_difference_in_changes_between_members_as_percent_of_their_mean_size": 17.1}}}, {"quantity": "the wurtzite phase's d33 with its plane clamped, in pm/V", "methods_and_checks": ["DFT, for one domain at 0 K, from structures that the learned potential PET-MAD proposed. Each functional has its own relaxations. Against measurements, the constants d of stress-free cells in r²SCAN+rVV10 had errors of −22 to +28% (9 values) in AlN and its alloys."], "members": [{"member": "Be", "r²SCAN+rVV10": 3.71, "r²SCAN": 3.58, "PBEsol": 4.28, "LDA": 4.29, "HSE06": 3.81}, {"member": "Mg", "r²SCAN+rVV10": 4.06, "r²SCAN": 3.93, "PBEsol": 4.61, "LDA": 4.59, "HSE06": 4.13}, {"member": "Ca", "r²SCAN+rVV10": 4.33, "r²SCAN": 4.18, "PBEsol": 4.91, "LDA": 4.91, "HSE06": 4.36}, {"member": "Sr", "r²SCAN+rVV10": 3.98, "r²SCAN": 3.87, "PBEsol": 4.54, "LDA": 4.51, "HSE06": 4.0}, {"member": "Zn", "r²SCAN+rVV10": 3.64, "r²SCAN": 3.51, "PBEsol": 4.13, "LDA": 4.1, "HSE06": 3.72}], "agreement": {"margin": 0.05, "all methods": {"on_each_member's_sign": {"agree": 5, "disagree": 0}, "on_each_pair's_order": {"agree": 10, "disagree": 0}}, "r²SCAN against r²SCAN+rVV10": {"on_each_member's_sign": {"agree": 5, "disagree": 0}, "on_each_pair's_order": {"agree": 10, "disagree": 0}, "mean_difference": -0.13, "mean_absolute_difference_as_percent_of_the_mean_size": 3.3, "mean_absolute_difference_in_changes_between_members_as_percent_of_their_mean_size": 4.6}, "PBEsol against r²SCAN+rVV10": {"on_each_member's_sign": {"agree": 5, "disagree": 0}, "on_each_pair's_order": {"agree": 10, "disagree": 0}, "mean_difference": 0.55, "mean_absolute_difference_as_percent_of_the_mean_size": 13.9, "mean_absolute_difference_in_changes_between_members_as_percent_of_their_mean_size": 11.6}, "LDA against r²SCAN+rVV10": {"on_each_member's_sign": {"agree": 5, "disagree": 0}, "on_each_pair's_order": {"agree": 10, "disagree": 0}, "mean_difference": 0.536, "mean_absolute_difference_as_percent_of_the_mean_size": 13.6, "mean_absolute_difference_in_changes_between_members_as_percent_of_their_mean_size": 16.8}, "HSE06 against r²SCAN+rVV10": {"on_each_member's_sign": {"agree": 5, "disagree": 0}, "on_each_pair's_order": {"agree": 10, "disagree": 0}, "mean_difference": 0.06, "mean_absolute_difference_as_percent_of_the_mean_size": 1.5, "mean_absolute_difference_in_changes_between_members_as_percent_of_their_mean_size": 12.1}}}, {"quantity": "the wurtzite phase's thickness coupling kt², in %", "methods_and_checks": ["DFT, for one domain at 0 K, from structures that the learned potential PET-MAD proposed. Each functional has its own relaxations. Against measurements, the coupling of stress-free cells in r²SCAN+rVV10 had errors of −4 to +94% (7 values) in AlN and its alloys."], "members": [{"member": "Be", "r²SCAN+rVV10": 5.7, "r²SCAN": 5.3, "PBEsol": 6.5, "LDA": 7.0, "HSE06": 5.9}, {"member": "Mg", "r²SCAN+rVV10": 6.7, "r²SCAN": 6.2, "PBEsol": 7.3, "LDA": 7.8, "HSE06": 6.9}, {"member": "Ca", "r²SCAN+rVV10": 6.6, "r²SCAN": 6.2, "PBEsol": 7.3, "LDA": 7.8, "HSE06": 6.7}, {"member": "Sr", "r²SCAN+rVV10": 5.1, "r²SCAN": 4.7, "PBEsol": 5.7, "LDA": 6.1, "HSE06": 5.1}, {"member": "Zn", "r²SCAN+rVV10": 5.5, "r²SCAN": 5.1, "PBEsol": 6.1, "LDA": 6.5, "HSE06": 5.8}], "agreement": {"margin": 0.15, "all methods": {"on_each_member's_sign": {"agree": 5, "disagree": 0}, "on_each_pair's_order": {"agree": 8, "disagree": 0, "too_close_to_tell": 2}}, "r²SCAN against r²SCAN+rVV10": {"on_each_member's_sign": {"agree": 5, "disagree": 0}, "on_each_pair's_order": {"agree": 9, "disagree": 0, "too_close_to_tell": 1}, "mean_difference": -0.42, "mean_absolute_difference_as_percent_of_the_mean_size": 7.1, "mean_absolute_difference_in_changes_between_members_as_percent_of_their_mean_size": 4.7}, "PBEsol against r²SCAN+rVV10": {"on_each_member's_sign": {"agree": 5, "disagree": 0}, "on_each_pair's_order": {"agree": 9, "disagree": 0, "too_close_to_tell": 1}, "mean_difference": 0.66, "mean_absolute_difference_as_percent_of_the_mean_size": 11.1, "mean_absolute_difference_in_changes_between_members_as_percent_of_their_mean_size": 11.6}, "LDA against r²SCAN+rVV10": {"on_each_member's_sign": {"agree": 5, "disagree": 0}, "on_each_pair's_order": {"agree": 9, "disagree": 0, "too_close_to_tell": 1}, "mean_difference": 1.12, "mean_absolute_difference_as_percent_of_the_mean_size": 18.9, "mean_absolute_difference_in_changes_between_members_as_percent_of_their_mean_size": 18.6}, "HSE06 against r²SCAN+rVV10": {"on_each_member's_sign": {"agree": 5, "disagree": 0}, "on_each_pair's_order": {"agree": 8, "disagree": 0, "too_close_to_tell": 2}, "mean_difference": 0.16, "mean_absolute_difference_as_percent_of_the_mean_size": 2.7, "mean_absolute_difference_in_changes_between_members_as_percent_of_their_mean_size": 16.3}}}, {"quantity": "the wurtzite phase's C33, in GPa", "methods_and_checks": ["DFT, for one domain at 0 K, from structures that the learned potential PET-MAD proposed. Each functional has its own relaxations. Against measurements, the stiffness of stress-free cells in r²SCAN+rVV10 had errors of −16 to +14% (19 values) in AlN and its alloys."], "members": [{"member": "Be", "r²SCAN+rVV10": 377.0, "r²SCAN": 375.0, "PBEsol": 348.0, "LDA": 365.0, "HSE06": 373.0}, {"member": "Mg", "r²SCAN+rVV10": 360.0, "r²SCAN": 359.0, "PBEsol": 331.0, "LDA": 348.0, "HSE06": 357.0}, {"member": "Ca", "r²SCAN+rVV10": 332.0, "r²SCAN": 331.0, "PBEsol": 306.0, "LDA": 321.0, "HSE06": 330.0}, {"member": "Sr", "r²SCAN+rVV10": 331.0, "r²SCAN": 329.0, "PBEsol": 307.0, "LDA": 323.0, "HSE06": 329.0}, {"member": "Zn", "r²SCAN+rVV10": 377.0, "r²SCAN": 376.0, "PBEsol": 349.0, "LDA": 367.0, "HSE06": 373.0}], "agreement": {"margin": 1.5, "all methods": {"on_each_member's_sign": {"agree": 5, "disagree": 0}, "on_each_pair's_order": {"agree": 8, "disagree": 1, "too_close_to_tell": 1}}, "r²SCAN against r²SCAN+rVV10": {"on_each_member's_sign": {"agree": 5, "disagree": 0}, "on_each_pair's_order": {"agree": 8, "disagree": 0, "too_close_to_tell": 2}, "mean_difference": -1.4, "mean_absolute_difference_as_percent_of_the_mean_size": 0.4, "mean_absolute_difference_in_changes_between_members_as_percent_of_their_mean_size": 2.2}, "PBEsol against r²SCAN+rVV10": {"on_each_member's_sign": {"agree": 5, "disagree": 0}, "on_each_pair's_order": {"agree": 8, "disagree": 0, "too_close_to_tell": 2}, "mean_difference": -27.2, "mean_absolute_difference_as_percent_of_the_mean_size": 7.7, "mean_absolute_difference_in_changes_between_members_as_percent_of_their_mean_size": 9.5}, "LDA against r²SCAN+rVV10": {"on_each_member's_sign": {"agree": 5, "disagree": 0}, "on_each_pair's_order": {"agree": 8, "disagree": 0, "too_close_to_tell": 2}, "mean_difference": -10.6, "mean_absolute_difference_as_percent_of_the_mean_size": 3.0, "mean_absolute_difference_in_changes_between_members_as_percent_of_their_mean_size": 7.3}, "HSE06 against r²SCAN+rVV10": {"on_each_member's_sign": {"agree": 5, "disagree": 0}, "on_each_pair's_order": {"agree": 8, "disagree": 0, "too_close_to_tell": 2}, "mean_difference": -3.0, "mean_absolute_difference_as_percent_of_the_mean_size": 0.8, "mean_absolute_difference_in_changes_between_members_as_percent_of_their_mean_size": 4.4}}}]}